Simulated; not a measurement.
{"formula": "CoSnTeO6", "space_group": "P-31c", "property": "surface energy and band edges", "of": {"face": "(2 -1 -1 4)", "termination": "half a plane of O, with half a plane of O at 0.97 Å and O at 1.07 Å beneath it as cut"}, "method": {"name": "r²SCAN+U (U = 2.3 eV on Co) on a slab", "program": "dft", "known_error": "Magnets with a gap are untested, and on ten faces of other crystals ionisation energies were on average 0.8 eV too low in r²SCAN and 0.4 eV off in HSE06, and up to 1.7 and 1.1 too low. No slab in those tests had a U."}, "notes": ["The slab was started in the crystal's magnetic order, and no other was tried at the face.", "The band edges are the crystal's own, and leave out the face's states in the gap.", "The moments are sizes, for each element's outermost atoms, however deep those lie. Each is within a sphere whose radius is about 0.4 of its atom's shortest bond, so a change in that bond at the face changes the value by that alone.", "The cut isn't flat, but goes round some atoms.", "The cut breaks 6.5 Co–O (2.17 Å), 3.2 Sn–O (2.06 Å) and 3.2 Te–O (1.94 Å) bonds per nm², for the two new faces together.", "The slab is bare and stoichiometric. A learned potential (PET-OMat) chose its cut and starting positions, from which r²SCAN+U relaxed it, with its middle held. A reconstruction may have been missed.", "The values leave out spin–orbit coupling.", "The remaining notes are on the crystal's structure and ground state.", "In our tests on oxides, the gap in r²SCAN with a U missed measured ones by 0.5 eV on average, and was about as often too wide as too narrow.", "r²SCAN+U can choose the wrong magnetic order, or give one to a crystal that really has none."], "caution": "Some of these results are doubtful; see the notes after them.", "structure": {"cell": {"a": 5.216, "c": 8.913}, "sites": [["Co", "2b", 0, 0, 0], ["Sn", "2c", "1/3", "2/3", 0.25], ["Te", "2d", "2/3", "1/3", 0.25], ["O", "12i", 0.0189, 0.3603, 0.631]], "relaxed_in": "r²SCAN+U (U = 2.3 eV on Co)", "starting_structure": "a calculated one from the Alexandria database", "slab": {"atoms": 180, "thickness_A": 16.9, "surface_cell": {"a": 9.03, "b": 13.72, "gamma": 90.0}}}, "values": {"surface_energy_J_per_m2": 1.18, "ionisation_energy_eV": 7.89, "electron_affinity_eV": 5.63, "gap_at_face_eV": 1.62, "filled_surface_states_above_valence_top_eV": 0.64, "tensile_surface_stress_averaged_over_directions_N_per_m": 1.0, "outer_atoms_move_out_from_slab_middle_A": {"O": -0.09}, "moment_within_spheres_of_topmost_atoms_μB": {"Co": 2.5}, "their_moment_within_spheres_in_the_crystal_μB": {"Co": 2.68}}, "ground_state": {"method": "r²SCAN+U", "program": "dft", "energy_above_hull_meV_per_atom": 63, "magnetic_order": "antiferromagnetic"}, "notes_on_the_results": {"notes": ["A calculation of the band edges in HSE06 failed.", "In the slab's middle, the orbitals that have a U started from the crystal's own filling. Near its faces they went on from a thinner slab's, which had started from that too. The free atoms were slightly shaken. Some or all of the outer Co ions ended in another filling than the crystal's. The outer ions' other fillings weren't searched, and one may lie lower."]}, "run_times": {"this_property": ["The learned potential PET-OMat, first guess at the structure, which DFT may not use (18 atoms): 8 s on 4 vCPUs (Intel Xeon).", "The learned potential PET-OMat, screening and relaxations of candidate slabs, 5 runs: from 6 s (at most 96 atoms) to 8.1 min (at most 96 atoms, 11 faces) on 16 vCPUs, summing to 18 min.", "r²SCAN+U relaxation in a fixed cell, 9 runs (spin-polarised): from 41 s (18 atoms, 64 k-points, 5 steps) to 22 min (180 atoms, 4 k-points, cell with vacuum, 6 steps) on 16 vCPUs (Intel Xeon), summing to 75 min.", "r²SCAN+U single point, 10 runs (spin-polarised): from 27 s (36 atoms, 36 k-points) to 7.7 min (180 atoms, 6 k-points, cell with vacuum) on 16 vCPUs, summing to 33 min.", "r²SCAN+U single point, 2 runs (18 atoms, spin-polarised): 44 s (64 k-points) and 69 s (90 k-points) on 4 vCPUs (Intel Xeon).", "r²SCAN+U single point with band energies, 3 runs (spin-polarised, cell with vacuum): from 7.0 min (108 atoms, 8 k-points, bands at 22 k-points) to 33 min (180 atoms, 6 k-points, bands at 14 k-points) on 16 vCPUs (Intel Xeon), summing to 55 min.", "r²SCAN+U single point with band energies (18 atoms, 48 k-points, bands at 1 k-point, spin-polarised): 28 s on 4 vCPUs (Intel Xeon).", "HSE06 single point (18 atoms, 48 k-points, spin-polarised): 67 s on 16 vCPUs (Intel Xeon).", "HSE06 single point, unfinished, 2 runs (72 atoms, spin-polarised, cell with vacuum): 10 h (6 k-points) and 20 h (3 k-points) on 16 vCPUs (Intel Xeon).", "HSE06 single point, out of memory (126 atoms, 2 k-points, spin-polarised, cell with vacuum): 19 s on 16 vCPUs (Intel Xeon).", "Together these used 529 vCPU-hours.", "These runs were for 3 cuts of its faces together."]}}